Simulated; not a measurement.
{"formula": "LaCo2Al10", "space_group": "Cmcm", "property": "optical response and colour of a metal", "method": {"name": "r²SCAN", "program": "dft", "known_error": "In our tests on 21 metals, its reflectance near 633 nm missed the measured one by 4 percentage points in the median, but by 19 to 28 in copper, TiN and AuAl₂, and in an earlier test by 38 in VN."}, "notes": ["The spectrum is that of independent particles, without local fields or spin–orbit coupling. The free electrons' damping isn't calculated, but taken as 0.1 eV. The transitions between bands are smeared by 0.1 eV, and their lifetimes, which would smooth peaks and dips, are left out.", "A reflectance is a flat surface's at normal incidence, and the colour is that of its mirror reflection in daylight. They and ε are means over polarisations. The film is free-standing and has that mean ε, and the sunlight is AM1.5G. The sphere is far smaller than the wavelength, and a value for a range is a mean over photon energy. The dip is the lowest clear local minimum from 390 to 750 nm, and its place is only rough.", "r²SCAN misplaces the f levels of La, so the transitions from or to them are unreliable.", "The lowest plasmon is taken as the first energy at which ε₁ rises through zero with an ε₂ under 2, or under 5 if that zero is sharp. The strongest peak of energy loss can lie far higher. Over 8 eV ε₁ often grazes zero, so the plasmon can be many eV wide, and another zero could have counted. Its energy hasn't been tested against measurement.", "The remaining notes are on the crystal's structure and ground state.", "r²SCAN puts the magnetic metals Cr, Fe and Co too low in energy beside many of their compounds, so one that has been made can seem unstable, most of all where that element is among its competing phases."], "values": {"unscreened_plasma_energy_of_free_electrons_eV": 2.71, "least_unscreened_plasma_energy_over_polarisations_eV": 2.59, "polarisation_of_plasmon_and_onset": "along c", "lowest_plasmon_eV": 15.74, "interband_onset_eV": null, "reflectance_percent": {"450 nm": 59, "550 nm": 61, "633 nm": 62, "650 nm": 62}, "permittivity_at_633_nm": {"ε1": 0.04, "ε2": 35}, "dip_in_reflectance": {"wavelength_nm": 490, "reflectance_percent": 59}, "interband_ε2": {"0.5 eV": 75, "0.75 eV": 58, "1 eV": 46, "1.25 eV": 39, "1.5 eV": 38, "2 eV": 34, "3 eV": 24, "5 eV": 7.9}, "colour_CIELAB": {"L*": 82, "a*": 1, "b*": 1, "C*": 2}, "sunlight_absorbed_by_an_opaque_piece_percent": 38, "daylight_through_a_10_nm_film_percent": 14, "width_of_hyperbolic_range_eV": 0.0, "absorption_of_a_small_sphere_in_water_um2_per_um3": {"400 to 700 nm": 9.6, "700 to 1350 nm": 3.3}, "mean_interband_ε2_from_800_to_2500_nm": 49}, "structure": {"cell": {"a": 8.913, "b": 10.204, "c": 8.986}, "sites": [["La", "4c", 0, 0.122, 0.25], ["Co", "8d", 0.25, 0.25, 0], ["Al", "8e", 0.2281, 0, 0], ["Al", "8f", 0, 0.1627, 0.5997], ["Al", "8f", 0, 0.3779, 0.0525], ["Al", "8g", 0.1476, 0.6266, 0.25], ["Al", "8g", 0.2315, 0.3626, 0.25]], "relaxed_in": "r²SCAN", "starting_structure": "a guess, made by putting other elements into a known structure and scaling its cell"}, "ground_state": {"method": "r²SCAN", "program": "dft", "energy_above_hull_meV_per_atom": 24, "magnetic_order": "none"}, "notes_on_the_results": {"notes": ["The free electrons' plasma energy is 2.71 eV (2.6 along a, 2.6 along b and 2.9 along c). The plasmon is given for light polarised along c, where the crystal conducts best. That polarisation's ε₁ first rises through zero at 0.57 eV, but with an ε₂ of 72 that is too damped to count as a plasmon. The lowest zero that is sharp, or has little loss, is the plasmon at 15.74 eV.", "For light polarised along c, the ε₂ of the transitions between bands is already over 1 at 0.3 eV, the lowest energy that is looked at, so no onset is given. A clear window, in which it stays under 1 just above the plasmon, is looked for only where the plasmon lies under 5 eV.", "At 633 nm, by axis, ε is 2.2 + 33i along a, −2.1 + 31i along b and −0.02 + 40i along c. Depending on the polarisation, it reflects 60% along a, 62% along b and 64% along c, a contrast of 4 points.", "The absorption of a small sphere of it in water has no strong, clear peak between 0.5 and 5 eV, but rises to 50 μm² per μm³ by 5 eV. The sphere's plasmon needs ε₁ near −3.5 and a small ε₂.", "From 1.80 eV to 2.25 eV, ε₁ is negative for one polarisation and positive for another, and that is the widest of several such stretches. But to count as hyperbolic it has to be larger in size than ε₂ in both, and no such range is 0.05 eV wide. Within that stretch it comes nearest at 1.96 eV, where ε is 2.2 + 33i along a, −2.1 + 31i along b and −0.04 + 40i along c."]}, "run_times": {"this_property": ["r²SCAN single point with independent-particle optics (26 atoms, 150 k-points, 75-point k-mesh for the optics, 244 bands, k·p interpolation between the k-points): 82 s on 16 vCPUs (AMD EPYC)."]}}